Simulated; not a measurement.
{"material": "amorphous Hf₆₅Al₃₅ oxide", "nominal_atomic_percent": {"Al": 12.39, "Hf": 23.01, "O": 64.6}, "how_its_cells_were_made": "The learned potential PET-MAD-S 1.6 cooled 6 melts of about 98 atoms (starting temperature 3900 to 4500 K) at 86 to 99 K/ps, with its pressure corrected to DFT's, to 45% of their starting temperature, and then to 300 K in a few ps. VASP, in r²SCAN+rVV10 without spin, then relaxed each glass's atoms and volume at 0 K. Springs kept the hot anions from pairing. So fast a quench leaves more disorder than a real glass has, and the composition may really crystallise or unmix.", "cell": "Number 5 of 6. One cell's values scatter about the glass's.", "atoms_in_the_cell": {"Al": 12, "Hf": 23, "O": 64}, "structure": {"method": "A learned potential's quench, last relaxed in r²SCAN+rVV10 by our DFT code.", "cubic_cell_side_angstrom": 10.502, "positions_angstrom": {"Al": [[4.84, 6.9, 5.08], [1.66, 7.52, 4.19], [9.68, 4.5, 8.01], [8.23, 1.44, 8.36], [2.47, 2.24, 1.3], [6.37, 5.77, 2.28], [5.6, 8.91, 2.51], [2.77, 2.14, 5.67], [9.95, 2.62, 10.29], [5.3, 2.75, 0.56], [0.24, 0.18, 8.9], [7.59, 1.42, 5.45]], "Hf": [[3.0, 9.27, 6.65], [2.22, 9.62, 2.25], [7.87, 0.25, 1.15], [5.27, 1.86, 8.08], [8.92, 7.22, 7.32], [0.12, 10.33, 5.9], [7.81, 8.88, 4.64], [2.03, 3.35, 8.69], [0.21, 1.92, 3.37], [9.24, 5.36, 4.3], [7.42, 4.61, 9.98], [4.18, 9.99, 10.09], [7.73, 3.09, 2.52], [0.94, 4.9, 0.93], [6.27, 9.25, 7.53], [9.56, 7.34, 1.76], [3.52, 6.68, 1.65], [1.35, 7.56, 9.46], [4.53, 6.49, 8.02], [1.68, 5.5, 6.34], [3.58, 3.93, 3.53], [5.11, 0.77, 4.21], [6.84, 7.79, 10.34]], "O": [[0.44, 6.81, 7.76], [4.79, 5.63, 3.33], [9.54, 8.58, 5.88], [8.39, 8.77, 0.9], [8.95, 1.39, 2.32], [8.58, 5.73, 8.78], [6.43, 10.45, 5.68], [3.07, 8.52, 0.59], [4.77, 8.23, 6.51], [5.88, 9.6, 0.7], [7.43, 4.96, 3.43], [7.71, 6.25, 0.97], [2.43, 6.14, 0.05], [6.75, 0.43, 8.66], [6.76, 2.06, 4.04], [5.27, 5.77, 6.38], [2.14, 2.46, 3.1], [8.61, 7.35, 3.61], [7.14, 2.15, 6.96], [5.95, 3.29, 9.36], [4.55, 1.47, 9.98], [0.28, 4.24, 9.6], [5.86, 8.0, 4.06], [2.99, 6.83, 5.39], [0.66, 3.95, 7.19], [0.51, 9.27, 9.88], [2.45, 3.98, 5.25], [1.06, 1.57, 5.33], [9.04, 5.37, 6.36], [5.27, 8.37, 9.11], [3.35, 2.39, 7.41], [0.79, 8.02, 2.57], [4.25, 10.11, 2.83], [4.37, 2.53, 4.79], [0.71, 0.07, 3.02], [9.5, 0.45, 7.59], [7.24, 7.88, 6.3], [9.34, 3.35, 4.01], [1.4, 10.17, 7.53], [1.61, 9.04, 5.15], [5.93, 6.03, 9.45], [9.03, 0.99, 10.07], [2.92, 7.93, 8.24], [0.57, 6.25, 4.8], [3.58, 0.39, 5.5], [5.51, 7.29, 1.56], [10.49, 6.61, 0.17], [2.95, 5.19, 7.99], [2.37, 5.19, 2.43], [2.65, 3.53, 0.06], [10.11, 5.44, 2.41], [4.35, 10.4, 8.0], [8.75, 3.13, 8.74], [7.85, 8.38, 8.67], [2.62, 0.51, 0.82], [6.14, 4.28, 1.27], [6.99, 9.95, 3.01], [0.57, 2.73, 1.31], [3.12, 7.89, 3.14], [8.93, 0.43, 4.9], [6.62, 1.78, 1.25], [8.69, 3.61, 0.75], [0.84, 1.79, 9.27], [4.18, 2.71, 1.94]]}}, "density": {"method": "The volume that VASP's r²SCAN+rVV10 gave after the learned potential's quench.", "known_error": "It was 4% from the measured density (root mean square) in 45 oxide glasses and dense films.", "g_per_cm3": 7.82}, "thermal_conductivity": {"method": "Calculated by the harmonic theory of Allen and Feldman, in r²SCAN+rVV10 without spin, by our plane-wave PAW DFT code. That relaxed the cell's atoms again at its volume, to 0.003 eV/Å, and found its force constants by perturbation theory, at 500 eV and Γ. They were interpolated to 4×4×4 wavevectors, with the long-ranged forces of the Born charges. A mode's diffusivity sums its couplings to the others by the heat flux, and we gave that sum's delta function a Gaussian's standard deviation of 1.3 meV, which is four spacings of the lower half of the modes. The modes have Bose–Einstein statistics, and the structure is frozen at every temperature. Anharmonicity, the long free paths of sound waves, any electrons' heat and a film's interfaces are left out.", "known_error": "It usually reads low, and it failed its check on films. For about 55 bulk oxide glasses at room temperature, it gave a median 0.8 of the measured value, and 0.65 to 1.1 for eight in ten. About a quarter of those were measured as diffusivities, which we multiplied by our own heat capacities. For 19 oxide and nitride films the median was 0.8 too, but that range was 0.5 to 1.6, and it predicted the changes between one laboratory's films no better than assuming none. In–Zn and In–Ga–Zn oxides read 0.45 to 0.75, and no oxide of Hf or Zr could be checked. Other temperatures are nearly unchecked, and the cold values can be much lower still, as Si₃N₄'s was at 100 K.", "at_300_k_w_per_m_k": 0.829, "along_x_y_and_z_at_300_k_w_per_m_k": [0.856, 0.811, 0.819], "by_temperature_w_per_m_k": {"100 K": 0.363, "150 K": 0.521, "200 K": 0.652, "250 K": 0.754, "300 K": 0.829, "400 K": 0.926, "500 K": 0.982, "600 K": 1.02}}, "dielectric_response": {"method": "Perturbation theory in r²SCAN+rVV10 by our DFT code, on a shifted 2×2×2 mesh, with the ions' part from the harmonic modes at Γ. One soft mode can dominate that part in a cell.", "known_error": "These weren't themselves checked against measurements. In 356 oxide cells both constants were a median 2% above those of a method in VASP, whose static constant erred by about 25% against measured oxides. That one was 1.6 to 1.8 times too high for five of nine films with much La or Zr, and only 0.4 to 0.6 of the four highest measured constants, those of Nb₂O₅, SrTa₂O₆, LaLuO₃ and a bismuth borate.", "electronic_dielectric_constant": 3.93, "static_dielectric_constant": 16.5, "mean_born_charges_e": {"Al": 3.02, "Hf": 4.87, "O": -2.32}}, "run_times": ["r²SCAN+rVV10 relaxation, perturbation theory with a field and Allen–Feldman sums in our DFT code (99 atoms): 617 s on 16 vCPUs (AMD EPYC)."]}